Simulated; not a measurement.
{"property": "binding energies and charge levels of a defect pair", "host": "wurtzite GaN", "formula": "GaN", "space_group": "P6_3mc", "defect": "In on a site of Ga next to Sc on a site of Ga", "symbol": "In_Ga–Sc_Ga", "method": "The defects' values and the gaps are calculated by DFT, and not measured. The main ones are the hybrid HSE06's, with r²SCAN's beside them where those were obtained. The program is the DFT code, a plane-wave PAW code, at 420 eV, with one mean-value k-point in each supercell. In every functional the cell is held at r²SCAN's lattice, and the host's sites and the distances between them are r²SCAN's. At each charge r²SCAN relaxed many starts in the small cell (sites, bonds made or broken, spins and random moves), and the best of those in the main cell. HSE06 then relaxed the best few at the charges that might be stable, with further starts where a carrier might settle on one atom. Charged cells have Kumagai and Oba's correction (Phys. Rev. B 89, 195205), by our own code, with the static permittivity. Band edges are the perfect crystal's in the same functional, a hybrid's from a coarse mesh plus r²SCAN's change to a fine one, and they aren't shifted to the measured gap. As a check of the size, r²SCAN's lowest structures were relaxed again in the large cell. There is no spin–orbit coupling, dispersion term or vibrational energy. Each run's spin is collinear and fixed. Open shells with no net spin were tried only on dangling bonds in a covalent crystal, or where some moments had turned over by themselves. Holes on separate anions were mostly tried only with parallel spins, so their net spin is undecided.", "known_error": "Against 60 measured levels of pairs, most of them in Si and none a deep one in an oxide, this method's HSE06 missed by 0.09 eV on average and by at most 0.42, so close levels or spins may be in the wrong order, and 14 of the 60 came out metastable or at or beyond a band's edge. Against 18 measured binding energies HSE06 missed by 0.21 eV on average and by at most 0.74, nearly always binding too strongly. Other functionals' values weren't checked against measurements. Levels in wide-gap oxides and nitrides are probably less sure, since they move with the share of exact exchange. The large cell moved about 95% of r²SCAN's levels and bindings by 0.09 eV or less, though it tends to move a layered host's further. Searching 61 defects again, with three times the random moves, found a lower state in HSE06 for 5 of them, by 0.2 to 0.5 eV, and at 7 of 183 stable charges.", "definitions": "The two parts are nearest neighbours of their kinds of site, and an interstitial lies beside its partner or on an atom beside it. A binding energy is the separate parts' energy less the pair's, so it's positive where they attract. At a fixed charge the parts share it in the cheapest way that their counted states allow, which may leave a hole (h⁺) or an electron (e⁻) to the crystal. At a given Fermi level each has its own stable charge, and electrons come and go at that level. A neutral defect is the lowest of its neutral state and its charged ones with their carriers given to the crystal, at the band's edge or self-trapped. Each charge has the lowest sites, shape and spin that were found for it, so a level may join states on unlike sites. Levels are thermodynamic. Stable charges, structures and unlabelled values are HSE06's. A level at or just beyond an edge is of a localised state, and may lie inside the real gap, above all where HSE06's is too narrow. Another functional's values are for the same charges, from its own valence band, and may lie outside its own gap. They're left out where no such state was obtained in it, or its lowest isn't counted. A state isn't counted if a carrier has over 30% of its weight spread on the far half of the atoms, so shallow, hydrogen-like levels are missing, and such a donor or acceptor shows as charged across the gap. Nor is one in which the host breaks down at an extreme charge, by joining its anions with more holes than the parts bring or by further atoms leaving their sites, though most that have a milder charge's shape do count, as do most pairs with v_O at +2. Such states weren't searched in full. A state's energy is its cell's less the perfect cell's, with its electrons exchanged at the valence band's top and no reservoir for its atoms. Its nearest atoms are in Å from its middle. An atom's moment is the spin in its share of the cell, which can be a neighbour's dangling bond's. A small v is a vacancy.", "notes_with_values_in_HSE06_unless_they_name_another_method": [], "band_gap_eV": {"HSE06": 3.2, "r2SCAN": 2.35}, "binding_energies": {"at_fixed_charge": [{"reaction": "In_Ga(0) + Sc_Ga(0) → In_Ga–Sc_Ga(0)", "binding_eV": {"HSE06": 0.0, "r2SCAN": 0.01, "r2SCAN_in_the_large_cell": 0.01}}], "by_fermi_level_in_HSE06": [{"fermi_level": "the valence band's top", "reaction": "In_Ga(0) + Sc_Ga(0) → In_Ga–Sc_Ga(0)", "binding_eV": {"HSE06": 0.0}}, {"fermi_level": "mid-gap", "reaction": "In_Ga(0) + Sc_Ga(0) → In_Ga–Sc_Ga(0)", "binding_eV": {"HSE06": 0.0}}, {"fermi_level": "the conduction band's bottom", "reaction": "In_Ga(0) + Sc_Ga(0) → In_Ga–Sc_Ga(0)", "binding_eV": {"HSE06": 0.0}}], "between_neutral_defects_in_HSE06": {"binding_eV": {"HSE06": 0.0}, "with_their_carriers_in_the_crystal": []}, "further_apart_in_r2SCAN": {"charge": 0, "about": "Some pairings beyond nearest neighbours, on the nearest pair's kinds of site, each relaxed once at its spin, with no search. A negative energy means that it's bound more strongly.", "pairings": [{"sites_apart_Å": 4.5, "energy_above_the_nearest_pair_eV": {"r2SCAN": 0.0}}, {"sites_apart_Å": 4.5, "energy_above_the_nearest_pair_eV": {"r2SCAN": 0.01}}]}}, "stable_charges_in_HSE06": [0], "charge_transition_levels": [], "parts_alone": {"In_Ga": {"stable_charges_in_HSE06": [0], "charge_transition_levels": []}, "Sc_Ga": {"stable_charges_in_HSE06": [0], "charge_transition_levels": []}}, "states": [{"method": "HSE06", "charge": 0, "stable_for_fermi_levels_eV": [0.0, 3.2], "net_spin_μB": 0, "structure": "One In lies on a 4-fold site of Ga, with 4 N at 2.10 to 2.11 Å. One Sc lies on a 4-fold site of Ga, with 4 N at 2.05 to 2.07 Å. Those two atoms are 3.26 Å apart.", "energy_eV": {"HSE06": -171.067}, "of_which_Kumagai_Oba_correction_eV": 0, "nearest_atoms": ["In -0.81 0.47 1.34", "Sc 0.81 -0.47 -1.34", "N 0.93 -0.53 0.71", "N 2.50 0.53 -1.93", "N 0.79 -2.43 -1.93", "N -0.91 0.53 -1.90", "N -2.53 -0.53 0.65", "N -0.80 2.45 0.65", "N -0.80 0.46 3.44"], "next_state_found": {"method": "HSE06", "higher_by_eV": {"HSE06": 0.04}, "net_spin_μB": 0, "structure": "One In lies on a 4-fold site of Ga, with 4 N at 2.10 to 2.11 Å. One Sc lies on a 4-fold site of Ga, with 4 N at 2.03 to 2.06 Å. Those two atoms are 3.23 Å apart."}}], "search": {"charges_tried": [-2, -1, 0, 1, 2], "r2SCAN_relaxations_in_the_small_cell": 254, "r2SCAN_relaxations_in_the_main_cell": 7, "HSE06_relaxations": 4}, "host_crystal": {"lattice": "relaxed in r²SCAN", "primitive_cell_Å": ["3.1830 0.0000 0.0000", "-1.5915 2.7566 0.0000", "0.0000 0.0000 5.1833"], "atoms_Å": ["Ga 0.0000 1.8377 0.0001", "Ga 1.5915 0.9189 2.5917", "N 0.0000 1.8377 1.9530", "N 1.5915 0.9189 4.5447"], "static_permittivity_in_r2SCAN_xx_yy_zz": [9.6, 9.6, 10.6], "supercells": {"small": {"atoms": 72, "nearest_image_Å": 9.9}, "main": {"atoms": 156, "nearest_image_Å": 12.6, "matrix": [[3, -1, 1], [-2, -3, 2], [1, -2, -2]], "k_point": [0.23, 0.27, 0.25]}, "large": {"atoms": 312, "nearest_image_Å": 16.4}}}, "run_times": ["search of many r²SCAN relaxations, four at a time, in the small cell, 7 runs (72 atoms): 480 to 3,489 s each on 16 vCPUs (AMD EPYC, Intel Xeon).", "r²SCAN relaxation, in the main cell, 12 runs: 49 to 144 s each on 8 vCPUs (AMD EPYC, Intel Xeon).", "HSE06 band edges, in the primitive cell (4 atoms): 11 s on 32 vCPUs (AMD EPYC).", "r²SCAN band edges, in the primitive cell, 2 runs (4 atoms): 6 to 9 s each on 32 vCPUs (AMD EPYC).", "HSE06 relaxation, in the main cell, 5 runs: 6 to 18 s each on one H100.", "r²SCAN relaxation, in the large cell: 58 s on 32 vCPUs (AMD EPYC).", "r²SCAN relaxation, in the large cell: 6 s on one H100."]}